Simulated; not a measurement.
{"formula": "Yb2OsB6", "space_group": "Pbam", "property": "magnetic ground state among collinear orders", "method": {"name": "r²SCAN", "program": "dft", "known_error": "On compounds of Ce, Yb and the actinides in our tests, it told rightly whether a magnet has a net moment or is an antiferromagnet in 29 of 41, and gave moments to 30 of 43 that have no magnetic order. Its competing phases and elements may have used any of our builds. Put on one zero, their energies agreed within 0.13 meV per atom in nine of ten, but about one magnetic run in fifty ended in another state."}, "notes": ["The moments are spins alone, and a site's is that within a sphere whose radius is about 0.4 of its atom's shortest bond.", "A label such as Yb1 counts that element's sites, in the structure's order.", "The values with spin–orbit coupling rest on a further run, with no atom moved and the spins started along c. All the others leave it out.", "r²SCAN binds trivalent Yb too weakly, by about 0.6 eV for each Yb atom beyond its usual error, and divalent YbCl₂ by 0.4, in our tests against measurement. It also puts Yb's filled 4f levels too high, which narrows the gap of a compound of divalent Yb or closes it.", "r²SCAN can give a metal moments that are too large, or that the real one lacks, and can choose the wrong order."], "caution": "Some of these results are doubtful; see the notes after them.", "values": {"magnetic_order": "antiferromagnetic", "kind_of_order_is_decided_in_this_method": false, "net_moment_μB_per_formula_unit": 0.0, "site_moments_μB": {"Yb1": [0.63, -0.63], "Yb2": [0.49, -0.49]}, "with_spin_orbit": {"sizes_of_spin_moments_μB": {"Yb": {"from": 0.36, "to": 0.5}}}, "without_it_on_the_same_k_points": {"sizes_of_spin_moments_μB": {"Yb": {"from": 0.48, "to": 0.62}}}, "list_of_orders": [{"order": "the ground state's order (spins opposed in all of the Yb1–Yb1 pairs at 3.14 Å, half of the Yb1–Yb2 pairs at 3.44 Å, none at 3.48 Å and none of the Yb1–Yb1 pairs at 3.59 Å)", "energy_meV_per_magnetic_atom": -0.9}, {"order": "spins opposed in none of the Yb1–Yb1 pairs at 3.14 Å, all of the Yb1–Yb2 pairs at 3.44 Å, all at 3.48 Å and all of the Yb1–Yb1 pairs at 3.59 Å", "energy_meV_per_magnetic_atom": -0.7}, {"order": "spins opposed in all of the Yb1–Yb1 pairs at 3.14 Å, none of the Yb1–Yb2 pairs at 3.44 Å, all at 3.48 Å and none of the Yb1–Yb1 pairs at 3.59 Å", "energy_meV_per_magnetic_atom": -0.5}, {"order": "parallel spins", "energy_meV_per_magnetic_atom": 0}]}, "structure": {"cell": {"a": 9.072, "b": 11.44, "c": 3.594}, "sites": [["Yb", "4g", 0.0574, 0.1298, 0], ["Yb", "4g", 0.1778, 0.4144, 0], ["Os", "4g", 0.1381, 0.6795, 0], ["B", "4h", 0.0185, 0.288, 0.5], ["B", "4h", 0.0534, 0.5669, 0.5], ["B", "4h", 0.0993, 0.9721, 0.5], ["B", "4h", 0.1302, 0.815, 0.5], ["B", "4h", 0.2085, 0.2348, 0.5], ["B", "4h", 0.2505, 0.0809, 0.5]], "relaxed_in": "r²SCAN", "starting_structure": "a calculated one from the Materials Project"}, "ground_state": {"method": "r²SCAN", "program": "dft", "energy_above_hull_meV_per_atom": 0}, "notes_on_the_results": {"notes": ["By their coarse meshes of k-points, the list's energies can be several meV off.", "The magnetic order is undecided, since the lowest states are too close to rank with confidence. One of them has a net moment of 1.2 μB per formula unit, and the values are for another. Spins are opposed in all of the Yb1–Yb1 pairs at 3.15 Å and in half of the Yb1–Yb2 pairs at 3.44 Å. The spins form (010) layers 2.5 to 3.3 Å apart, two up and two down.", "This is the lowest state found from 53 collinear starts. The list's distances and energies, per Yb, are from rougher runs with fewer k-points, on the structure relaxed from parallel spins. With the two compared states relaxed and with the full k-points, this state lies 0.5 meV per Yb below parallel spins. The list leaves out further states, from −0.2 up.", "Spin–orbit coupling takes the ground state's density of states at the Fermi level from 0.78 to 0.95 per eV per atom. So large a change may come from a sharp peak, and is then unreliable."]}}